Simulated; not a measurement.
{"material": "MoNi₄ on AlGaAs₂(001)", "family": "metallic compounds on III–V and II–VI semiconductors", "design": {"semiconductor": "AlGaAs2", "face": "(001)", "contact": "MoNi4"}, "name": "MoNi₄ on AlGaAs₂(001)", "semiconductor": "AlGaAs2", "semiconductor_face": "(001)", "contact": "MoNi4", "contact_structure": "relaxed from COD 1523776", "contact_space_group": "I4/m", "spin": "none, so any magnetic order is left out", "terminating_element": null, "segregated_element": null, "method": "Periodic cells of alternating semiconductor and contact, each with two interfaces and its own orientation of the contact, which takes the strain. The learned potential PET-MAD chose each cell's endings and arrangement. Our DFT code then relaxed all but the semiconductor's middle in r²SCAN (PAW, 480 eV). A barrier joins r²SCAN's Fermi level to the bulk's HSE06 band edges through the electrostatic potential in that middle, with spin–orbit coupling in the valence edge. It and the interface energy are means of the cell's two interfaces. The interface energy is against the bulk semiconductor and the strained contact, whose strain energy is the learned potential's, at the chemical potentials given, which are in the middle of any range that is left free, and against the pure element for any added atoms. That with no reservoir has each cell at the potentials that favour it least, of those that the two crystals allow with the difference between the two mixed elements held as given. A relaxation has settled once its forces are under 0.12 eV/Å and the next step promises under 0.03 eV, or once they are under 0.35 eV/Å and two steps have gained under 0.03 eV.", "check_against_measurements": {"summary": "This method failed its comparison with measurements on such contacts. Against 47 published barriers of cleanly laid contacts on III–V crystals, nearly all pure metals and two on an antimony-covered face, it was 0.30 eV off (root mean square), and 0.19 eV too low on average. The difference between two contacts on one crystal was 0.22 eV off, which is worse than the 0.17 eV of predicting none, though the difference between two semiconductors under one metal did beat that. These compounds, the ordered alloys and interface energies are unchecked. So these values are this method's, and aren't known to be a real contact's.", "properties": {}}, "notes": ["arsenic's chemical potential is against its layers as r²SCAN relaxed them, which lie much further apart than in grey arsenic", "every interface is clean and at 0 K; the search lets the outer 3 to 4 Å of each crystal mix, which for a reactive metal can take up most or all of the contact, as that may be only 11 Å thick", "the search is short and can miss the lowest arrangement, and the barriers have no image lowering or band bending", "the k-mesh is shifted to leave out the zone's centre, so states at a band's very edge aren't sampled; a negative barrier means that the Fermi level lies in the band, and its size is rough", "VASP supplied the band edges' small steps from the k-mesh to the true extrema, and the spin–orbit shift", "the two mixed elements' chemical potentials differ as the energies of formation of AlAs and GaAs do, or as nearly as the contact allows", "AlGaAs₂ is an ordered crystal, which stands for the alloy with equal parts", "a parent compound's calculated gap is 0.2 to 0.4 eV too narrow, so this crystal's is probably narrower than the real alloy's"], "caution": "Some of these results are doubtful; see the notes after them.", "electron_barrier_eV": 0.92, "hole_barrier_eV": 0.82, "hse06_band_gap_eV": 1.74, "interface_energy_J_per_m2": 0.89, "interface_energy_with_no_reservoir_J_per_m2": 1.09, "values_are": "means over the cells", "cells_without_a_result": 0, "barrier_standard_error_eV": 0.09, "barrier_standard_error_is": "from the difference between a cell's two interfaces", "chemical_potentials_against_the_elements_eV": {"Al": -0.79, "Ga": -0.45, "As": -0.45, "Mo": -0.09, "Ni": -0.02}, "cells": [{"contact_face": "(110)", "contact_strains_percent": [0.1, -2.3], "area_angstrom2": 96.7, "formula": "Al24As55Ga24Mo21Ni113", "electron_barrier_eV": 0.76, "hole_barrier_eV": 0.98, "interface_energy_J_per_m2": 0.74, "rough_electron_barriers_at_the_semiconductors_upper_and_lower_faces_from_the_field_in_its_middle_eV": [0.9, 0.62], "k_mesh": [4, 2, 1], "largest_force_eV_per_angstrom": 0.076, "relaxation_settled": true, "thickest_mixed_layer_angstrom": 1.3, "contact_atoms": 134, "contact_atoms_over_3.6_angstrom_from_the_semiconductors": 77, "structure_from_the_learned_potential": {"lattice_angstrom": [[-8.029, 0.0, 0.0], [-4.015, -12.044, 0.0], [-1.825, 0.208, 39.033]], "species": ["Mo", "Mo", "Mo", "Mo", "Mo", "Mo", "Mo", "Ni", "Ni", "Ni", "Ni", "Ni", "Ni", "Ni", "Ni", "Ni", "Ni", "Ni", "Ni", "Ni", "Ni", "Ni", "Ni", "Ni", "Ni", "Ni", "Ni", "Ni", "Ni", "Ni", "Ni", "Ni", "Ni", "As", "As", "Al", "As", "As", "Ni", "Ni", "As", "As", "Al", "Al", "As", "Al", "Al", "Al", "As", "As", "As", "As", "As", "As", "Ga", "Ga", "Ga", "Ga", "Ga", "Ga", "As", "As", "As", "As", "As", "As", "Al", "Al", "Al", "Al", "Al", "Al", "As", "As", "As", "As", "As", "As", "Ga", "Ga", "Ga", "Ga", "Ga", "Ga", "As", "As", "As", "As", "As", "As", "Al", "Al", "Al", "Al", "Al", "Al", "As", "As", "As", "As", "As", "As", "Ga", "Ga", "Ga", "Ga", "Ga", "Ga", "As", "As", "As", "As", "As", "As", "Al", "Al", "Al", "Al", "Al", "Al", "As", "As", "As", "As", "As", "As", "Ga", "Ga", "Ga", "Ga", "Ga", "Ni", "Ga", "As", "As", "As", "As", "As", "As", "Ni", "Ni", "Ni", "Ni", "Ni", "Ni", "Ni", "Ni", "Ni", "Ni", "Ni", "Ni", "Ni", "Ni", "Ni", "Ni", "Ni", "Ni", "Ni", "Ni", "Ni", "Ni", "Ni", "Ni", "Ni", "Ni", "Ni", "Ni", "Mo", "Mo", "Mo", "Mo", "Mo", "Mo", "Mo", "Ni", "Ni", "Ni", "Ni", "Ni", "Ni", "Ni", "Ni", "Ni", "Ni", "Ni", "Ni", "Ni", "Ni", "Ni", "Ni", "Ni", "Ni", "Ni", "Ni", "Ni", "Ni", "Ni", "Ni", "Ni", "Ni", "Ni", "Ni", "Mo", "Mo", "Mo", "Mo", "Mo", "Mo", "Mo", "Ni", "Ni", "Ni", "Ni", "Ni", "Ni", "Ni", "Ni", "Ni", "Ni", "Ni", "Ni", "Ni", "Ni", "Ni", "Ni", "Ni", "Ni", "Ni", "Ni", "Ni", "Ni", "Ni", "Ni", "Ni", "Ni", "Ni", "Ni"], "cartesian_positions_angstrom": [[-4.449, -0.291, -15.584], [-4.449, -3.699, -15.584], [-8.459, -8.883, -15.572], [-4.444, -7.151, -15.571], [-8.447, -5.44, -15.559], [-4.431, -10.593, -15.559], [-8.446, -1.995, -15.554], [-2.818, -1.994, -14.762], [-6.836, -10.587, -14.757], [-2.822, -5.445, -14.756], [-6.842, -0.29, -14.738], [-6.838, -7.143, -14.727], [-6.842, -3.698, -14.737], [-10.854, -8.889, -14.726], [-9.294, -10.636, -13.968], [-9.247, -3.723, -13.959], [-1.217, -0.266, -13.959], [-5.279, -5.396, -13.967], [-9.27, -7.167, -13.952], [-5.254, -8.866, -13.951], [-5.274, -1.993, -13.939], [-3.569, -0.291, -13.212], [-3.569, -3.698, -13.212], [-7.617, -8.874, -13.157], [-3.603, -7.159, -13.155], [-7.598, -5.408, -13.086], [-3.583, -10.626, -13.085], [-7.566, -1.994, -13.07], [-1.982, -1.993, -12.31], [-6.032, -10.571, -12.216], [-2.017, -5.461, -12.216], [-6.063, -7.092, -12.144], [-10.079, -8.937, -12.143], [-8.354, -10.69, -11.87], [-4.34, -5.34, -11.866], [-4.261, -1.994, -11.784], [-8.456, -7.222, -11.746], [-4.444, -8.811, -11.741], [-6.104, -3.727, -11.704], [-6.104, -0.253, -11.705], [-8.522, -3.746, -11.694], [-0.494, -0.244, -11.691], [-10.154, -10.202, -10.088], [-6.14, -5.839, -10.087], [-6.084, -1.99, -10.062], [-1.942, -2.01, -10.02], [-2.008, -5.95, -9.944], [-6.015, -10.107, -9.939], [-8.092, -9.986, -8.59], [-4.08, -6.069, -8.59], [-3.99, -2.006, -8.557], [-8.037, -5.96, -8.51], [-4.018, -10.089, -8.506], [-8.078, -2.001, -8.449], [-4.014, -4.07, -7.132], [-8.025, -11.984, -7.132], [-8.028, -8.014, -7.107], [-4.014, -8.035, -7.103], [-8.021, -4.021, -7.039], [-4.003, -12.027, -7.036], [-10.035, -8.026, -5.689], [-2.023, -4.009, -5.682], [-6.022, -8.033, -5.688], [-5.998, -4.012, -5.676], [-10.008, -12.047, -5.676], [-6.036, -12.049, -5.68], [-10.037, -10.037, -4.256], [-2.007, -6.022, -4.256], [-6.022, -10.037, -4.256], [-6.022, -6.022, -4.256], [-6.022, -2.007, -4.256], [-2.007, -2.007, -4.256], [-8.029, -10.037, -2.844], [-8.029, -6.022, -2.844], [-4.015, -10.037, -2.844], [-4.015, -6.022, -2.844], [-4.015, -2.007, -2.844], [-8.029, -2.007, -2.844], [-8.029, -8.029, -1.422], [-8.029, -4.015, -1.422], [-4.015, -8.029, -1.422], [-4.015, -4.015, -1.422], [-8.029, -12.044, -1.422], [0.0, 0.0, -1.422], [-10.037, -8.029, 0.0], [-2.007, -4.015, 0.0], [-6.022, -8.029, 0.0], [-6.022, -4.015, 0.0], [-10.037, -12.044, 0.0], [-6.022, -12.044, 0.0], [-10.037, -10.037, 1.411], [-2.007, -6.022, 1.411], [-6.022, -10.037, 1.411], [-6.022, -6.022, 1.411], [-6.022, -2.007, 1.411], [-2.007, -2.007, 1.411], [-8.029, -10.037, 2.822], [-8.029, -6.022, 2.822], [-4.015, -10.037, 2.822], [-4.015, -6.022, 2.822], [-4.015, -2.007, 2.822], [-8.029, -2.007, 2.822], [-8.029, -8.029, 4.245], [-8.029, -4.015, 4.245], [-4.015, -8.029, 4.245], [-4.015, -4.015, 4.245], [-8.029, -12.044, 4.245], [0.0, 0.0, 4.245], [-10.056, -8.049, 5.674], [-1.982, -3.987, 5.689], [-6.008, -8.067, 5.687], [-6.043, -4.004, 5.668], [-10.064, -12.044, 5.669], [-5.988, -12.047, 5.688], [-6.048, -6.029, 7.026], [-2.027, -6.023, 7.032], [-6.079, -1.997, 7.082], [-10.125, -10.054, 7.097], [-1.861, -1.983, 7.124], [-5.924, -10.068, 7.133], [-3.981, -1.983, 8.335], [-8.041, -10.118, 8.373], [-4.046, -5.969, 8.431], [-8.055, -6.078, 8.45], [-3.984, -10.191, 8.713], [-7.941, -1.869, 8.741], [-4.196, -3.914, 9.786], [-8.179, -8.149, 9.785], [-4.157, -0.053, 9.8], [-4.12, -7.98, 9.872], [-8.101, -4.077, 9.93], [-7.792, -0.019, 10.325], [-6.223, -1.72, 11.45], [-2.078, -0.056, 11.447], [-10.199, -6.95, 11.53], [-2.255, -3.499, 11.53], [-6.262, -8.656, 11.534], [-6.171, -5.211, 11.543], [-10.252, -10.461, 11.558], [-0.621, -1.79, 12.034], [-4.617, -7.01, 12.042], [-8.66, -8.672, 12.048], [-8.641, -5.158, 12.044], [-4.635, -10.367, 12.052], [-4.639, -3.494, 12.061], [-4.602, -0.05, 12.085], [-3.052, -1.751, 12.908], [-7.062, -3.492, 12.914], [-7.047, -10.406, 12.917], [-3.057, -5.236, 12.929], [-7.081, -6.934, 12.93], [-3.047, -8.677, 12.935], [-7.107, -0.066, 12.949], [-5.419, -1.774, 13.753], [-1.41, -3.484, 13.757], [-9.432, -10.4, 13.764], [-9.431, -6.937, 13.76], [-1.414, -0.066, 13.766], [-5.414, -5.235, 13.763], [-5.426, -8.673, 13.769], [-3.841, -3.494, 14.526], [-3.84, -0.066, 14.536], [-7.857, -8.675, 14.533], [-7.849, -1.79, 14.533], [-7.851, -5.216, 14.536], [-3.834, -6.951, 14.541], [-3.838, -10.382, 14.552], [-6.241, -3.497, 15.351], [-6.243, -0.071, 15.365], [-2.231, -1.781, 15.364], [-6.246, -10.391, 15.367], [-10.255, -8.668, 15.366], [-2.229, -5.22, 15.364], [-6.245, -6.948, 15.367], [-4.629, -8.667, 16.177], [-8.642, -6.943, 16.17], [-4.627, -5.223, 16.17], [-0.613, -0.066, 16.175], [-8.642, -10.389, 16.182], [-8.644, -3.503, 16.172], [-4.625, -1.785, 16.186], [-7.057, -8.666, 16.994], [-3.04, -6.945, 16.992], [-7.055, -5.223, 16.99], [-3.042, -0.064, 16.998], [-11.07, -10.387, 16.995], [-3.042, -3.506, 16.994], [-7.056, -1.787, 16.992], [-5.438, -10.388, 17.782], [-9.452, -8.665, 17.781], [-5.437, -6.945, 17.779], [-1.425, -1.785, 17.782], [-5.436, -0.064, 17.786], [-9.452, -5.226, 17.78], [-5.437, -3.507, 17.778], [-7.865, -10.386, 18.599], [-3.851, -8.666, 18.594], [-7.866, -6.945, 18.593], [-3.85, -1.787, 18.6], [-7.866, -0.064, 18.592], [-3.85, -5.227, 18.595], [-7.867, -3.507, 18.591], [-2.239, -0.064, 19.418], [-10.269, -10.387, 19.414], [-6.254, -8.666, 19.416], [-2.239, -3.509, 19.417], [-6.254, -1.787, 19.409], [-10.268, -6.947, 19.416], [-6.254, -5.227, 19.412], [-4.643, -10.386, 20.235], [-8.656, -8.666, 20.237], [-4.642, -6.947, 20.236], [-0.63, -1.786, 20.231], [-4.64, -0.063, 20.236], [-8.658, -5.228, 20.235], [-4.64, -3.508, 20.235], [-7.068, -10.385, 21.055], [-3.055, -8.668, 21.049], [-7.07, -6.946, 21.049], [-3.051, -1.786, 21.055], [-7.072, -0.064, 21.039], [-3.053, -5.229, 21.055], [-7.073, -3.507, 21.039], [-1.438, -0.063, 21.84], [-9.466, -10.39, 21.837], [-5.452, -8.665, 21.842], [-1.439, -3.509, 21.84], [-5.448, -1.786, 21.827], [-9.466, -6.95, 21.843], [-5.452, -5.225, 21.837], [-3.859, -0.063, 22.658], [-3.868, -10.391, 22.654], [-7.879, -8.665, 22.662], [-3.859, -3.51, 22.658], [-7.887, -1.786, 22.638], [-3.864, -6.95, 22.661], [-7.883, -5.225, 22.655]]}, "structure_relaxed_in_r2scan": {"lattice_angstrom": [[-8.029, 0.0, 0.0], [-4.015, -12.044, 0.0], [-1.827, 0.207, 39.056]], "species": ["Mo", "Mo", "Mo", "Mo", "Mo", "Mo", "Mo", "Ni", "Ni", "Ni", "Ni", "Ni", "Ni", "Ni", "Ni", "Ni", "Ni", "Ni", "Ni", "Ni", "Ni", "Ni", "Ni", "Ni", "Ni", "Ni", "Ni", "Ni", "Ni", "Ni", "Ni", "Ni", "Ni", "As", "As", "Al", "As", "As", "Ni", "Ni", "As", "As", "Al", "Al", "As", "Al", "Al", "Al", "As", "As", "As", "As", "As", "As", "Ga", "Ga", "Ga", "Ga", "Ga", "Ga", "As", "As", "As", "As", "As", "As", "Al", "Al", "Al", "Al", "Al", "Al", "As", "As", "As", "As", "As", "As", "Ga", "Ga", "Ga", "Ga", "Ga", "Ga", "As", "As", "As", "As", "As", "As", "Al", "Al", "Al", "Al", "Al", "Al", "As", "As", "As", "As", "As", "As", "Ga", "Ga", "Ga", "Ga", "Ga", "Ga", "As", "As", "As", "As", "As", "As", "Al", "Al", "Al", "Al", "Al", "Al", "As", "As", "As", "As", "As", "As", "Ga", "Ga", "Ga", "Ga", "Ga", "Ni", "Ga", "As", "As", "As", "As", "As", "As", "Ni", "Ni", "Ni", "Ni", "Ni", "Ni", "Ni", "Ni", "Ni", "Ni", "Ni", "Ni", "Ni", "Ni", "Ni", "Ni", "Ni", "Ni", "Ni", "Ni", "Ni", "Ni", "Ni", "Ni", "Ni", "Ni", "Ni", "Ni", "Mo", "Mo", "Mo", "Mo", "Mo", "Mo", "Mo", "Ni", "Ni", "Ni", "Ni", "Ni", "Ni", "Ni", "Ni", "Ni", "Ni", "Ni", "Ni", "Ni", "Ni", "Ni", "Ni", "Ni", "Ni", "Ni", "Ni", "Ni", "Ni", "Ni", "Ni", "Ni", "Ni", "Ni", "Ni", "Mo", "Mo", "Mo", "Mo", "Mo", "Mo", "Mo", "Ni", "Ni", "Ni", "Ni", "Ni", "Ni", "Ni", "Ni", "Ni", "Ni", "Ni", "Ni", "Ni", "Ni", "Ni", "Ni", "Ni", "Ni", "Ni", "Ni", "Ni", "Ni", "Ni", "Ni", "Ni", "Ni", "Ni", "Ni"], "cartesian_positions_angstrom": [[-4.458, -0.285, -15.614], [-4.459, -3.701, -15.613], [-8.464, -8.882, -15.59], [-4.45, -7.149, -15.588], [-8.452, -5.44, -15.573], [-4.437, -10.591, -15.573], [-8.448, -1.992, -15.573], [-2.836, -1.992, -14.777], [-6.846, -10.585, -14.769], [-2.832, -5.446, -14.772], [-6.857, -0.284, -14.737], [-6.851, -7.144, -14.728], [-6.857, -3.701, -14.739], [-10.866, -8.886, -14.728], [-9.304, -10.632, -13.989], [-9.254, -3.712, -13.984], [-1.223, -0.272, -13.981], [-5.289, -5.398, -13.988], [-9.275, -7.159, -13.969], [-5.259, -8.871, -13.968], [-5.298, -1.993, -13.981], [-3.587, -0.29, -13.244], [-3.586, -3.699, -13.247], [-7.639, -8.878, -13.179], [-3.621, -7.153, -13.177], [-7.604, -5.404, -13.09], [-3.587, -10.626, -13.088], [-7.576, -1.992, -13.08], [-2.014, -1.993, -12.316], [-6.047, -10.58, -12.223], [-2.029, -5.45, -12.217], [-6.074, -7.089, -12.128], [-10.092, -8.938, -12.117], [-8.354, -10.692, -11.886], [-4.334, -5.335, -11.884], [-4.309, -1.996, -11.855], [-8.459, -7.224, -11.754], [-4.45, -8.806, -11.75], [-6.125, -3.739, -11.639], [-6.124, -0.252, -11.641], [-8.545, -3.74, -11.699], [-0.518, -0.243, -11.692], [-10.138, -10.284, -10.097], [-6.126, -5.758, -10.1], [-6.071, -1.997, -10.026], [-1.95, -2.001, -10.045], [-1.992, -5.976, -9.963], [-5.998, -10.086, -9.962], [-8.082, -9.991, -8.583], [-4.073, -6.066, -8.584], [-3.978, -2.004, -8.501], [-8.028, -5.975, -8.508], [-4.009, -10.078, -8.505], [-8.087, -2.003, -8.435], [-3.994, -4.078, -7.123], [-8.007, -11.977, -7.121], [-8.02, -8.022, -7.108], [-4.007, -8.032, -7.105], [-8.017, -4.041, -7.044], [-4.001, -12.013, -7.042], [-10.03, -8.024, -5.682], [-2.013, -4.011, -5.665], [-6.016, -8.034, -5.68], [-5.991, -4.015, -5.674], [-10.004, -12.044, -5.672], [-6.026, -12.047, -5.664], [-10.037, -10.037, -4.256], [-2.007, -6.022, -4.256], [-6.022, -10.037, -4.256], [-6.022, -6.022, -4.256], [-6.022, -2.007, -4.256], [-2.007, -2.007, -4.256], [-8.029, -10.037, -2.844], [-8.029, -6.022, -2.844], [-4.015, -10.037, -2.844], [-4.015, -6.022, -2.844], [-4.015, -2.007, -2.844], [-8.029, -2.007, -2.844], [-8.029, -8.029, -1.422], [-8.029, -4.015, -1.422], [-4.015, -8.029, -1.422], [-4.015, -4.015, -1.422], [-8.029, -12.044, -1.422], [0.0, 0.0, -1.422], [-10.037, -8.029, 0.0], [-2.007, -4.015, 0.0], [-6.022, -8.029, 0.0], [-6.022, -4.015, 0.0], [-10.037, -12.044, 0.0], [-6.022, -12.044, 0.0], [-10.037, -10.037, 1.411], [-2.007, -6.022, 1.411], [-6.022, -10.037, 1.411], [-6.022, -6.022, 1.411], [-6.022, -2.007, 1.411], [-2.007, -2.007, 1.411], [-8.029, -10.037, 2.822], [-8.029, -6.022, 2.822], [-4.015, -10.037, 2.822], [-4.015, -6.022, 2.822], [-4.015, -2.007, 2.822], [-8.029, -2.007, 2.822], [-8.029, -8.029, 4.245], [-8.029, -4.015, 4.245], [-4.015, -8.029, 4.245], [-4.015, -4.015, 4.245], [-8.029, -12.044, 4.245], [0.0, 0.0, 4.245], [-10.054, -8.055, 5.657], [-1.983, -3.989, 5.673], [-6.011, -8.066, 5.671], [-6.041, -4.003, 5.653], [-10.061, -12.047, 5.658], [-5.991, -12.045, 5.67], [-6.053, -6.028, 7.026], [-2.033, -6.03, 7.029], [-6.082, -2.002, 7.089], [-10.134, -10.055, 7.101], [-1.858, -1.984, 7.124], [-5.923, -10.065, 7.134], [-3.977, -1.982, 8.33], [-8.043, -10.119, 8.373], [-4.052, -5.968, 8.432], [-8.063, -6.086, 8.447], [-3.995, -10.184, 8.704], [-7.95, -1.902, 8.736], [-4.212, -3.911, 9.788], [-8.193, -8.149, 9.793], [-4.181, -0.059, 9.808], [-4.158, -7.987, 9.872], [-8.161, -4.083, 9.926], [-7.781, -0.038, 10.264], [-6.233, -1.71, 11.441], [-2.085, -0.059, 11.449], [-10.214, -6.947, 11.527], [-2.265, -3.487, 11.532], [-6.265, -8.671, 11.532], [-6.188, -5.209, 11.534], [-10.274, -10.462, 11.557], [-0.62, -1.777, 12.027], [-4.613, -7.013, 12.021], [-8.671, -8.681, 12.03], [-8.628, -5.146, 12.03], [-4.63, -10.391, 12.042], [-4.659, -3.483, 12.036], [-4.615, -0.05, 12.075], [-3.056, -1.746, 12.903], [-7.068, -3.479, 12.914], [-7.048, -10.413, 12.911], [-3.057, -5.227, 12.922], [-7.081, -6.941, 12.923], [-3.049, -8.677, 12.945], [-7.096, -0.067, 12.963], [-5.422, -1.775, 13.763], [-1.407, -3.484, 13.766], [-9.43, -10.394, 13.778], [-9.433, -6.937, 13.763], [-1.412, -0.066, 13.775], [-5.423, -5.231, 13.761], [-5.424, -8.671, 13.772], [-3.833, -3.497, 14.518], [-3.827, -0.065, 14.523], [-7.846, -8.674, 14.524], [-7.841, -1.79, 14.526], [-7.841, -5.22, 14.524], [-3.827, -6.94, 14.53], [-3.832, -10.375, 14.544], [-6.238, -3.492, 15.356], [-6.239, -0.07, 15.369], [-2.229, -1.782, 15.37], [-6.242, -10.385, 15.371], [-10.253, -8.668, 15.37], [-2.225, -5.22, 15.365], [-6.241, -6.944, 15.366], [-4.632, -8.664, 16.17], [-8.646, -6.939, 16.161], [-4.633, -5.224, 16.16], [-0.614, -0.064, 16.168], [-8.644, -10.388, 16.178], [-8.647, -3.504, 16.166], [-4.626, -1.783, 16.182], [-7.056, -8.663, 16.986], [-3.037, -6.941, 16.986], [-7.052, -5.222, 16.982], [-3.037, -0.062, 16.992], [-11.068, -10.385, 16.99], [-3.039, -3.509, 16.987], [-7.056, -1.787, 16.988], [-5.436, -10.384, 17.787], [-9.445, -8.661, 17.787], [-5.434, -6.944, 17.783], [-1.424, -1.786, 17.788], [-5.43, -0.063, 17.794], [-9.449, -5.226, 17.787], [-5.432, -3.508, 17.785], [-7.858, -10.386, 18.602], [-3.845, -8.664, 18.597], [-7.86, -6.945, 18.596], [-3.841, -1.787, 18.604], [-7.86, -0.064, 18.591], [-3.845, -5.228, 18.601], [-7.862, -3.507, 18.593], [-2.24, -0.063, 19.423], [-10.27, -10.385, 19.414], [-6.256, -8.666, 19.42], [-2.241, -3.508, 19.423], [-6.255, -1.787, 19.411], [-10.272, -6.947, 19.42], [-6.257, -5.227, 19.414], [-4.653, -10.384, 20.234], [-8.666, -8.666, 20.237], [-4.652, -6.948, 20.235], [-0.641, -1.786, 20.232], [-4.65, -0.062, 20.238], [-8.668, -5.232, 20.234], [-4.65, -3.509, 20.236], [-7.077, -10.383, 21.056], [-3.065, -8.668, 21.048], [-7.079, -6.949, 21.048], [-3.06, -1.786, 21.057], [-7.081, -0.064, 21.034], [-3.062, -5.232, 21.057], [-7.083, -3.508, 21.036], [-1.446, -0.06, 21.849], [-9.474, -10.388, 21.847], [-5.459, -8.665, 21.854], [-1.446, -3.512, 21.851], [-5.455, -1.786, 21.834], [-9.473, -6.952, 21.856], [-5.459, -5.228, 21.846], [-3.859, -0.064, 22.674], [-3.871, -10.39, 22.666], [-7.876, -8.664, 22.679], [-3.86, -3.507, 22.674], [-7.891, -1.785, 22.646], [-3.862, -6.952, 22.678], [-7.884, -5.229, 22.666]]}}, {"contact_face": "(001)", "contact_strains_percent": [0.1, 0.1], "area_angstrom2": 64.5, "formula": "Al17As32Ga16Mo12Ni60", "electron_barrier_eV": 1.01, "hole_barrier_eV": 0.73, "interface_energy_J_per_m2": 0.97, "rough_electron_barriers_at_the_semiconductors_upper_and_lower_faces_from_the_field_in_its_middle_eV": [0.81, 1.21], "k_mesh": [4, 4, 1], "largest_force_eV_per_angstrom": 0.052, "relaxation_settled": true, "thickest_mixed_layer_angstrom": 0.6, "contact_atoms": 72, "contact_atoms_over_3.6_angstrom_from_the_semiconductors": 35, "structure_from_the_learned_potential": {"lattice_angstrom": [[8.029, 0.0, 0.0], [0.0, 8.029, 0.0], [1.614, -2.948, 34.821]], "species": ["Ni", "Ni", "Ni", "Ni", "Ni", "Ni", "Mo", "Ni", "Ni", "Mo", "As", "As", "Ni", "Ni", "Ni", "Ni", "Ni", "Ni", "Ni", "As", "As", "Al", "Al", "Al", "Al", "As", "As", "As", "As", "Ga", "Ga", "Ga", "Ga", "As", "As", "As", "As", "Al", "Al", "Al", "Al", "As", "As", "As", "As", "Ga", "Ga", "Ga", "Ga", "As", "As", "As", "As", "Al", "Al", "Al", "Al", "As", "As", "As", "As", "Ga", "Ga", "Ga", "Ga", "As", "As", "As", "As", "Al", "Al", "Al", "Al", "As", "As", "As", "As", "Ni", "Ni", "Al", "Ga", "Ni", "Ga", "Ni", "Ni", "Ga", "Ga", "Ni", "Ni", "Ni", "Ni", "Ni", "Ni", "Ni", "Mo", "Ni", "Mo", "Mo", "Mo", "Ni", "Ni", "Ni", "Ni", "Ni", "Ni", "Ni", "Ni", "Mo", "Mo", "Ni", "Ni", "Ni", "Ni", "Ni", "Ni", "Ni", "Ni", "Mo", "Mo", "Ni", "Ni", "Ni", "Ni", "Ni", "Ni", "Ni", "Ni", "Mo", "Mo", "Ni", "Ni", "Ni", "Ni", "Ni", "Ni", "Ni", "Ni"], "cartesian_positions_angstrom": [[2.054, 2.769, -13.874], [2.78, 0.369, -13.826], [7.628, 1.873, -13.828], [5.25, 1.124, -13.805], [6.78, 4.371, -13.794], [1.229, 5.152, -13.789], [4.394, 3.521, -13.821], [3.618, 5.882, -13.759], [6.028, 6.727, -13.744], [0.374, 7.549, -13.75], [4.321, 7.63, -12.234], [0.288, 3.559, -12.231], [1.339, 1.426, -12.106], [6.19, 2.597, -12.081], [2.152, 6.71, -12.059], [7.721, 5.902, -11.985], [3.735, 1.925, -11.953], [2.498, 4.143, -11.733], [6.533, 0.107, -11.679], [4.832, 4.311, -11.447], [0.607, 7.822, -10.788], [6.006, 6.31, -10.092], [2.071, 2.436, -10.006], [6.093, 1.747, -9.915], [2.016, 5.639, -9.902], [4.038, 1.985, -8.557], [4.027, 6.119, -8.538], [7.966, 5.871, -8.518], [0.068, 2.07, -8.492], [4.054, 4.052, -7.161], [0.035, 7.992, -7.16], [3.99, 0.024, -7.057], [7.986, 3.971, -6.993], [6.048, 0.003, -5.693], [5.98, 4.012, -5.632], [1.988, -0.004, -5.657], [2.041, 4.02, -5.684], [6.022, 6.022, -4.256], [6.022, 2.007, -4.256], [2.007, 6.022, -4.256], [2.007, 2.007, -4.256], [0.0, 6.022, -2.844], [0.0, 2.007, -2.844], [4.015, 6.022, -2.844], [4.015, 2.007, -2.844], [0.0, 0.0, -1.422], [0.0, 4.015, -1.422], [4.015, 0.0, -1.422], [4.015, 4.015, -1.422], [6.022, 0.0, 0.0], [6.022, 4.015, 0.0], [2.007, 0.0, 0.0], [2.007, 4.015, 0.0], [6.022, 6.022, 1.411], [6.022, 2.007, 1.411], [2.007, 6.022, 1.411], [2.007, 2.007, 1.411], [0.0, 6.022, 2.822], [0.0, 2.007, 2.822], [4.015, 6.022, 2.822], [4.015, 2.007, 2.822], [0.0, 0.0, 4.245], [0.0, 4.015, 4.245], [4.015, 0.0, 4.245], [4.015, 4.015, 4.245], [6.044, -0.0, 5.66], [5.989, 3.998, 5.703], [1.983, 0.023, 5.695], [2.033, 4.001, 5.667], [2.065, 6.01, 7.044], [6.012, 6.04, 7.071], [6.026, 1.97, 7.114], [2.013, 2.034, 7.132], [0.046, 5.618, 8.484], [4.006, 6.25, 8.496], [8.025, 2.208, 8.503], [4.031, 1.581, 8.571], [7.782, 3.871, 10.183], [3.754, 7.89, 10.211], [1.275, 7.166, 10.258], [5.109, 3.132, 10.363], [2.768, 2.226, 10.454], [6.711, 6.144, 10.501], [0.345, 1.353, 10.541], [4.349, 5.369, 10.545], [2.067, 4.495, 10.661], [6.086, 0.602, 10.683], [2.781, 6.308, 12.145], [0.386, 5.412, 12.194], [6.844, 2.273, 12.2], [4.412, 1.414, 12.218], [7.713, 7.755, 12.229], [5.177, 6.999, 12.242], [1.174, 2.969, 12.25], [2.064, 0.651, 12.29], [3.631, 3.778, 12.318], [6.027, 4.568, 12.391], [6.034, 0.589, 13.988], [2.006, 4.628, 13.996], [4.388, 5.432, 14.002], [0.387, 1.392, 13.995], [5.221, 2.958, 14.032], [1.215, 7.001, 13.991], [7.671, 3.776, 14.024], [3.632, 7.804, 14.007], [6.844, 6.227, 13.997], [2.819, 2.205, 14.02], [6.027, 4.608, 15.773], [2.007, 0.584, 15.773], [4.417, 1.386, 15.764], [0.402, 5.413, 15.761], [5.226, 7.007, 15.762], [1.211, 2.991, 15.766], [7.643, 7.806, 15.757], [3.622, 3.799, 15.756], [6.84, 2.196, 15.769], [2.819, 6.221, 15.77], [6.034, 0.587, 17.516], [2.015, 4.601, 17.521], [4.414, 5.404, 17.519], [0.398, 1.402, 17.524], [5.217, 2.994, 17.514], [1.199, 7.004, 17.522], [7.644, 3.79, 17.519], [3.625, 7.81, 17.524], [6.84, 6.208, 17.522], [2.82, 2.21, 17.522], [6.033, 4.576, 19.276], [2.008, 0.597, 19.261], [4.423, 1.425, 19.258], [0.404, 5.4, 19.282], [5.223, 6.991, 19.252], [1.199, 3.006, 19.307], [7.642, 7.8, 19.285], [3.614, 3.798, 19.306], [6.843, 2.205, 19.291], [2.821, 6.209, 19.271]]}, "structure_relaxed_in_r2scan": {"lattice_angstrom": [[8.029, 0.0, 0.0], [0.0, 8.029, 0.0], [1.593, -2.966, 34.846]], "species": ["Ni", "Ni", "Ni", "Ni", "Ni", "Ni", "Mo", "Ni", "Ni", "Mo", "As", "As", "Ni", "Ni", "Ni", "Ni", "Ni", "Ni", "Ni", "As", "As", "Al", "Al", "Al", "Al", "As", "As", "As", "As", "Ga", "Ga", "Ga", "Ga", "As", "As", "As", "As", "Al", "Al", "Al", "Al", "As", "As", "As", "As", "Ga", "Ga", "Ga", "Ga", "As", "As", "As", "As", "Al", "Al", "Al", "Al", "As", "As", "As", "As", "Ga", "Ga", "Ga", "Ga", "As", "As", "As", "As", "Al", "Al", "Al", "Al", "As", "As", "As", "As", "Ni", "Ni", "Al", "Ga", "Ni", "Ga", "Ni", "Ni", "Ga", "Ga", "Ni", "Ni", "Ni", "Ni", "Ni", "Ni", "Ni", "Mo", "Ni", "Mo", "Mo", "Mo", "Ni", "Ni", "Ni", "Ni", "Ni", "Ni", "Ni", "Ni", "Mo", "Mo", "Ni", "Ni", "Ni", "Ni", "Ni", "Ni", "Ni", "Ni", "Mo", "Mo", "Ni", "Ni", "Ni", "Ni", "Ni", "Ni", "Ni", "Ni", "Mo", "Mo", "Ni", "Ni", "Ni", "Ni", "Ni", "Ni", "Ni", "Ni"], "cartesian_positions_angstrom": [[2.065, 2.79, -13.901], [2.805, 0.412, -13.842], [7.633, 1.887, -13.859], [5.276, 1.141, -13.838], [6.777, 4.399, -13.804], [1.252, 5.163, -13.812], [4.409, 3.518, -13.87], [3.639, 5.879, -13.785], [6.054, 6.748, -13.77], [0.388, 7.569, -13.777], [4.354, 7.631, -12.293], [0.292, 3.565, -12.28], [1.338, 1.443, -12.141], [6.204, 2.586, -12.093], [2.197, 6.721, -12.083], [7.776, 5.919, -12.005], [3.74, 1.937, -11.991], [2.488, 4.158, -11.73], [6.533, 0.092, -11.68], [4.819, 4.311, -11.503], [0.622, 7.833, -10.806], [5.995, 6.265, -10.119], [2.079, 2.424, -10.028], [6.075, 1.75, -9.928], [1.985, 5.645, -9.906], [4.035, 1.98, -8.538], [4.025, 6.118, -8.542], [7.949, 5.858, -8.504], [0.069, 2.052, -8.505], [4.051, 4.052, -7.162], [0.02, 7.984, -7.162], [3.985, 0.019, -7.051], [7.981, 3.956, -6.989], [6.041, 0.004, -5.69], [5.973, 4.008, -5.631], [1.979, -0.006, -5.66], [2.038, 4.018, -5.686], [6.022, 6.022, -4.256], [6.022, 2.007, -4.256], [2.007, 6.022, -4.256], [2.007, 2.007, -4.256], [0.0, 6.022, -2.844], [0.0, 2.007, -2.844], [4.015, 6.022, -2.844], [4.015, 2.007, -2.844], [0.0, 0.0, -1.422], [0.0, 4.015, -1.422], [4.015, 0.0, -1.422], [4.015, 4.015, -1.422], [6.022, 0.0, 0.0], [6.022, 4.015, 0.0], [2.007, 0.0, 0.0], [2.007, 4.015, 0.0], [6.022, 6.022, 1.411], [6.022, 2.007, 1.411], [2.007, 6.022, 1.411], [2.007, 2.007, 1.411], [0.0, 6.022, 2.822], [0.0, 2.007, 2.822], [4.015, 6.022, 2.822], [4.015, 2.007, 2.822], [0.0, 0.0, 4.245], [0.0, 4.015, 4.245], [4.015, 0.0, 4.245], [4.015, 4.015, 4.245], [6.047, 0.003, 5.662], [5.998, 4.0, 5.698], [1.989, 0.023, 5.681], [2.035, 3.997, 5.657], [2.061, 6.012, 7.037], [6.03, 6.042, 7.084], [6.04, 1.977, 7.124], [2.042, 2.031, 7.132], [0.065, 5.676, 8.517], [4.004, 6.207, 8.482], [8.054, 2.178, 8.496], [4.051, 1.602, 8.585], [7.823, 3.867, 10.154], [3.759, 7.878, 10.175], [1.258, 7.196, 10.271], [5.086, 3.136, 10.357], [2.729, 2.186, 10.456], [6.699, 6.134, 10.525], [0.305, 1.362, 10.55], [4.339, 5.371, 10.542], [2.08, 4.498, 10.657], [6.071, 0.596, 10.676], [2.762, 6.308, 12.152], [0.371, 5.416, 12.187], [6.824, 2.273, 12.214], [4.411, 1.419, 12.213], [7.709, 7.753, 12.243], [5.175, 7.0, 12.258], [1.156, 2.975, 12.25], [2.059, 0.659, 12.301], [3.62, 3.761, 12.329], [6.007, 4.56, 12.398], [6.019, 0.59, 13.982], [1.992, 4.632, 13.988], [4.387, 5.433, 14.001], [0.385, 1.388, 13.991], [5.214, 2.968, 14.029], [1.21, 7.007, 13.983], [7.662, 3.779, 14.022], [3.62, 7.807, 14.005], [6.844, 6.212, 13.989], [2.816, 2.196, 14.011], [6.02, 4.604, 15.776], [2.002, 0.58, 15.77], [4.414, 1.388, 15.771], [0.402, 5.413, 15.766], [5.223, 7.007, 15.764], [1.21, 2.993, 15.763], [7.632, 7.806, 15.755], [3.607, 3.802, 15.751], [6.839, 2.189, 15.768], [2.812, 6.214, 15.769], [6.031, 0.588, 17.508], [2.009, 4.601, 17.523], [4.413, 5.4, 17.518], [0.402, 1.406, 17.522], [5.21, 3.003, 17.516], [1.194, 7.012, 17.529], [7.631, 3.79, 17.517], [3.608, 7.812, 17.525], [6.832, 6.201, 17.522], [2.808, 2.209, 17.521], [6.03, 4.569, 19.278], [2.003, 0.602, 19.265], [4.427, 1.425, 19.257], [0.406, 5.396, 19.279], [5.208, 6.992, 19.245], [1.185, 3.012, 19.309], [7.628, 7.806, 19.284], [3.595, 3.796, 19.321], [6.841, 2.192, 19.291], [2.818, 6.197, 19.282]]}}, {"contact_face": "(100)", "contact_strains_percent": [0.1, -3.3], "area_angstrom2": 96.7, "formula": "Al24As53Ga25Mo20Ni98", "electron_barrier_eV": 0.99, "hole_barrier_eV": 0.75, "interface_energy_J_per_m2": 0.96, "rough_electron_barriers_at_the_semiconductors_upper_and_lower_faces_from_the_field_in_its_middle_eV": [0.89, 1.09], "k_mesh": [6, 2, 1], "largest_force_eV_per_angstrom": 0.063, "relaxation_settled": true, "thickest_mixed_layer_angstrom": 1.1, "contact_atoms": 118, "contact_atoms_over_3.6_angstrom_from_the_semiconductors": 67, "structure_from_the_learned_potential": {"lattice_angstrom": [[4.015, 4.015, 0.0], [-12.044, 12.044, 0.0], [3.523, -1.027, 37.087]], "species": ["Ni", "Ni", "Ni", "Ni", "Ni", "Mo", "Mo", "Mo", "Mo", "Mo", "Ni", "Ni", "Ni", "Ni", "Ni", "Ni", "Ni", "Ni", "Ni", "Ni", "Ni", "Ni", "Ni", "Ni", "Ni", "Ni", "Ni", "As", "Ni", "Ni", "Ni", "As", "As", "As", "As", "Ni", "Al", "Al", "Al", "Al", "Al", "Al", "As", "As", "As", "As", "As", "As", "Ga", "Ga", "Ga", "Ga", "Ga", "Ga", "As", "As", "As", "As", "As", "As", "Al", "Al", "Al", "Al", "Al", "Al", "As", "As", "As", "As", "As", "As", "Ga", "Ga", "Ga", "Ga", "Ga", "Ga", "As", "As", "As", "As", "As", "As", "Al", "Al", "Al", "Al", "Al", "Al", "As", "As", "As", "As", "As", "As", "Ga", "Ga", "Ga", "Ga", "Ga", "Ga", "As", "As", "As", "As", "As", "As", "Al", "Al", "Al", "Al", "Al", "Al", "As", "As", "As", "As", "As", "As", "Ga", "Ga", "Ga", "Ga", "Ga", "Ga", "As", "As", "As", "As", "Ni", "Ga", "Ni", "As", "Ni", "As", "Ni", "Ni", "Ni", "Ni", "Ni", "Ni", "Ni", "Ni", "Ni", "Ni", "Ni", "Ni", "Ni", "Ni", "Mo", "Mo", "Mo", "Mo", "Mo", "Ni", "Ni", "Ni", "Ni", "Ni", "Ni", "Ni", "Ni", "Ni", "Ni", "Ni", "Ni", "Ni", "Ni", "Ni", "Ni", "Ni", "Ni", "Ni", "Ni", "Mo", "Mo", "Mo", "Mo", "Mo", "Ni", "Ni", "Ni", "Ni", "Ni", "Ni", "Ni", "Ni", "Ni", "Ni", "Ni", "Ni", "Ni", "Ni", "Ni", "Ni", "Ni", "Ni", "Ni", "Ni", "Mo", "Mo", "Mo", "Mo", "Mo", "Ni", "Ni", "Ni", "Ni", "Ni", "Ni", "Ni", "Ni", "Ni", "Ni", "Ni", "Ni", "Ni", "Ni", "Ni"], "cartesian_positions_angstrom": [[2.952, 3.428, -14.847], [-6.7, 13.099, -14.846], [0.518, 5.855, -14.785], [-4.285, 10.672, -14.783], [-1.891, 8.258, -14.745], [-1.04, 1.841, -14.219], [-10.694, 11.482, -14.239], [-8.282, 9.103, -14.206], [-3.498, 4.252, -14.151], [-5.88, 6.662, -14.141], [-1.092, 4.239, -13.682], [-5.911, 9.084, -13.667], [1.36, 1.809, -13.678], [-8.313, 11.489, -13.672], [-3.503, 6.629, -13.536], [1.377, 4.235, -13.187], [-5.907, 11.561, -13.18], [-8.262, 13.898, -13.154], [-3.462, 9.082, -13.077], [-1.084, 6.679, -13.056], [1.379, 6.569, -12.449], [-5.89, 13.902, -12.46], [-0.201, 0.263, -12.452], [-7.47, 7.572, -12.384], [-1.118, 9.086, -12.269], [-0.204, 2.646, -11.844], [-9.808, 12.286, -11.766], [-5.05, 10.06, -11.745], [-7.487, 10.011, -11.733], [-5.127, 7.599, -11.699], [-2.584, 4.9, -11.694], [2.238, 2.726, -11.69], [-0.189, 4.994, -11.652], [-7.433, 12.375, -11.573], [-2.728, 7.479, -11.459], [-0.44, 7.131, -10.669], [-2.058, 2.952, -10.145], [-10.06, 10.514, -10.139], [-5.852, 6.038, -10.045], [-5.966, 8.944, -9.781], [-10.057, 13.397, -9.675], [-2.158, 5.741, -9.502], [-8.014, 9.945, -8.744], [-0.134, 2.05, -8.673], [-3.95, 9.899, -8.595], [-7.968, 14.058, -8.55], [0.075, 6.197, -8.47], [-4.153, 6.025, -8.238], [-4.056, 11.964, -7.209], [-7.932, 11.993, -7.185], [0.042, 4.01, -7.188], [3.954, 4.022, -7.132], [-4.004, 8.081, -6.973], [-0.021, 8.048, -6.901], [-5.994, 12.022, -5.694], [-10.013, 12.046, -5.755], [-2.028, 8.023, -5.567], [-6.084, 8.044, -5.68], [1.989, 4.021, -5.683], [-1.937, 4.022, -5.664], [-6.022, 10.037, -4.256], [-10.037, 10.037, -4.256], [-2.007, 6.022, -4.256], [-6.022, 6.022, -4.256], [2.007, 2.007, -4.256], [-2.007, 2.007, -4.256], [-4.015, 10.037, -2.844], [-8.029, 10.037, -2.844], [0.0, 6.022, -2.844], [-4.015, 6.022, -2.844], [-8.029, 14.051, -2.844], [0.0, 2.007, -2.844], [-8.029, 8.029, -1.422], [-8.029, 12.044, -1.422], [-4.015, 4.015, -1.422], [-4.015, 8.029, -1.422], [0.0, 0.0, -1.422], [0.0, 4.015, -1.422], [-6.022, 12.044, 0.0], [-10.037, 12.044, 0.0], [-2.007, 8.029, 0.0], [-6.022, 8.029, 0.0], [2.007, 4.015, 0.0], [-2.007, 4.015, 0.0], [-6.022, 10.037, 1.411], [-10.037, 10.037, 1.411], [-2.007, 6.022, 1.411], [-6.022, 6.022, 1.411], [2.007, 2.007, 1.411], [-2.007, 2.007, 1.411], [-4.015, 10.037, 2.822], [-8.029, 10.037, 2.822], [0.0, 6.022, 2.822], [-4.015, 6.022, 2.822], [-8.029, 14.051, 2.822], [0.0, 2.007, 2.822], [-8.029, 8.029, 4.245], [-8.029, 12.044, 4.245], [-4.015, 4.015, 4.245], [-4.015, 8.029, 4.245], [0.0, 0.0, 4.245], [0.0, 4.015, 4.245], [-6.024, 12.009, 5.66], [-10.037, 12.062, 5.656], [-2.002, 7.99, 5.711], [-6.017, 8.057, 5.644], [1.987, 4.047, 5.715], [-1.993, 3.989, 5.686], [-10.01, 10.026, 6.988], [-5.981, 6.065, 7.016], [1.93, 2.011, 7.077], [-6.04, 10.019, 7.098], [-1.964, 5.947, 7.148], [1.969, 6.056, 7.176], [-8.018, 14.068, 8.331], [-3.976, 10.113, 8.44], [-4.025, 5.969, 8.474], [-8.081, 9.924, 8.504], [-0.034, 1.961, 8.621], [0.004, 6.051, 8.69], [-3.363, 8.051, 9.585], [-8.107, 12.082, 9.72], [-8.13, 15.911, 9.943], [0.352, 3.94, 10.052], [-0.586, 8.125, 10.079], [-4.125, 11.922, 10.153], [-9.938, 12.643, 11.344], [-2.294, 5.561, 11.576], [-7.112, 10.282, 11.633], [-4.783, 7.958, 11.644], [0.084, 5.626, 11.74], [2.2, 3.239, 11.715], [-2.302, 7.945, 11.742], [-6.84, 13.16, 11.788], [-4.767, 10.335, 11.879], [-1.561, 1.947, 12.279], [-7.405, 15.32, 12.308], [-8.667, 8.749, 12.354], [-3.894, 4.044, 12.41], [-6.373, 6.398, 12.421], [-8.865, 11.231, 12.957], [0.738, 1.659, 13.006], [-3.92, 6.406, 13.112], [-1.472, 4.066, 13.126], [-6.33, 8.801, 13.191], [-8.824, 13.654, 13.468], [0.878, 4.036, 13.599], [-6.408, 11.332, 13.595], [-1.492, 6.462, 13.645], [-3.883, 8.823, 13.655], [-1.505, 8.845, 14.194], [0.866, 6.448, 14.243], [-3.949, 11.223, 14.215], [3.22, 4.069, 14.239], [-6.385, 13.737, 14.25], [-10.399, 12.121, 14.721], [-7.98, 9.696, 14.74], [-3.106, 4.842, 14.797], [-5.517, 7.232, 14.817], [-0.705, 2.474, 14.822], [-0.72, 4.858, 15.392], [-3.114, 7.238, 15.388], [-5.553, 9.67, 15.363], [-8.002, 12.113, 15.321], [1.67, 2.45, 15.337], [1.66, 4.852, 15.983], [-0.734, 7.252, 15.974], [-3.13, 9.643, 15.942], [-5.576, 12.082, 15.904], [-8.0, 14.502, 15.923], [-2.354, 3.227, 16.537], [-4.746, 5.616, 16.523], [-7.18, 8.049, 16.483], [-9.6, 10.483, 16.494], [0.043, 0.826, 16.512], [-2.339, 5.639, 17.128], [-4.749, 8.046, 17.095], [-7.176, 10.477, 17.063], [-9.592, 12.888, 17.085], [0.06, 3.239, 17.121], [0.07, 5.658, 17.71], [-2.33, 8.058, 17.695], [-4.748, 10.475, 17.648], [-7.171, 12.897, 17.646], [2.468, 3.256, 17.688], [-3.95, 4.036, 18.266], [-6.356, 6.445, 18.227], [-8.779, 8.868, 18.201], [-11.197, 11.279, 18.235], [-1.551, 1.636, 18.265], [-1.55, 4.035, 18.872], [-3.953, 6.439, 18.853], [-6.365, 8.857, 18.81], [-8.785, 11.276, 18.816], [0.848, 1.633, 18.852], [-1.561, 6.428, 19.435], [-3.965, 8.84, 19.394], [-6.382, 11.257, 19.362], [-8.8, 13.668, 19.395], [0.837, 4.029, 19.433], [-1.546, 8.85, 19.996], [-3.957, 11.266, 19.938], [-6.372, 13.675, 19.946], [3.252, 4.04, 19.997], [0.854, 6.444, 20.015], [-3.144, 4.847, 20.608], [-5.548, 7.262, 20.564], [-7.962, 9.674, 20.525], [-10.379, 12.082, 20.566], [-0.749, 2.446, 20.606], [-3.158, 7.242, 21.154], [-5.567, 9.66, 21.105], [-7.973, 12.061, 21.106], [1.639, 2.432, 21.151], [-0.761, 4.836, 21.192], [-0.756, 7.226, 21.745], [-3.173, 9.664, 21.681], [-5.57, 12.053, 21.659], [-7.984, 14.459, 21.684], [1.627, 4.839, 21.75]]}, "structure_relaxed_in_r2scan": {"lattice_angstrom": [[4.015, 4.015, 0.0], [-12.044, 12.044, 0.0], [3.514, -1.05, 37.097]], "species": ["Ni", "Ni", "Ni", "Ni", "Ni", "Mo", "Mo", "Mo", "Mo", "Mo", "Ni", "Ni", "Ni", "Ni", "Ni", "Ni", "Ni", "Ni", "Ni", "Ni", "Ni", "Ni", "Ni", "Ni", "Ni", "Ni", "Ni", "As", "Ni", "Ni", "Ni", "As", "As", "As", "As", "Ni", "Al", "Al", "Al", "Al", "Al", "Al", "As", "As", "As", "As", "As", "As", "Ga", "Ga", "Ga", "Ga", "Ga", "Ga", "As", "As", "As", "As", "As", "As", "Al", "Al", "Al", "Al", "Al", "Al", "As", "As", "As", "As", "As", "As", "Ga", "Ga", "Ga", "Ga", "Ga", "Ga", "As", "As", "As", "As", "As", "As", "Al", "Al", "Al", "Al", "Al", "Al", "As", "As", "As", "As", "As", "As", "Ga", "Ga", "Ga", "Ga", "Ga", "Ga", "As", "As", "As", "As", "As", "As", "Al", "Al", "Al", "Al", "Al", "Al", "As", "As", "As", "As", "As", "As", "Ga", "Ga", "Ga", "Ga", "Ga", "Ga", "As", "As", "As", "As", "Ni", "Ga", "Ni", "As", "Ni", "As", "Ni", "Ni", "Ni", "Ni", "Ni", "Ni", "Ni", "Ni", "Ni", "Ni", "Ni", "Ni", "Ni", "Ni", "Mo", "Mo", "Mo", "Mo", "Mo", "Ni", "Ni", "Ni", "Ni", "Ni", "Ni", "Ni", "Ni", "Ni", "Ni", "Ni", "Ni", "Ni", "Ni", "Ni", "Ni", "Ni", "Ni", "Ni", "Ni", "Mo", "Mo", "Mo", "Mo", "Mo", "Ni", "Ni", "Ni", "Ni", "Ni", "Ni", "Ni", "Ni", "Ni", "Ni", "Ni", "Ni", "Ni", "Ni", "Ni", "Ni", "Ni", "Ni", "Ni", "Ni", "Mo", "Mo", "Mo", "Mo", "Mo", "Ni", "Ni", "Ni", "Ni", "Ni", "Ni", "Ni", "Ni", "Ni", "Ni", "Ni", "Ni", "Ni", "Ni", "Ni"], "cartesian_positions_angstrom": [[2.95, 3.431, -14.836], [-6.701, 13.109, -14.838], [0.515, 5.86, -14.773], [-4.282, 10.677, -14.773], [-1.889, 8.265, -14.726], [-1.037, 1.845, -14.21], [-10.688, 11.496, -14.235], [-8.273, 9.119, -14.198], [-3.492, 4.266, -14.145], [-5.875, 6.68, -14.142], [-1.095, 4.241, -13.683], [-5.904, 9.082, -13.676], [1.36, 1.808, -13.69], [-8.321, 11.506, -13.694], [-3.511, 6.632, -13.549], [1.379, 4.255, -13.168], [-5.9, 11.574, -13.184], [-8.259, 13.899, -13.157], [-3.452, 9.095, -13.067], [-1.079, 6.678, -13.042], [1.363, 6.583, -12.457], [-5.904, 13.914, -12.46], [-0.192, 0.251, -12.463], [-7.457, 7.562, -12.398], [-1.112, 9.1, -12.279], [-0.211, 2.64, -11.906], [-9.806, 12.279, -11.762], [-5.053, 10.07, -11.737], [-7.491, 9.993, -11.837], [-5.117, 7.597, -11.712], [-2.62, 4.901, -11.694], [2.233, 2.732, -11.689], [-0.226, 5.0, -11.617], [-7.434, 12.365, -11.549], [-2.722, 7.461, -11.466], [-0.371, 7.223, -10.648], [-2.015, 2.915, -10.176], [-10.081, 10.508, -10.136], [-5.866, 6.061, -10.064], [-5.969, 8.98, -9.786], [-10.052, 13.426, -9.674], [-2.136, 5.79, -9.534], [-8.042, 9.924, -8.721], [-0.14, 2.04, -8.641], [-3.949, 9.89, -8.572], [-7.97, 14.052, -8.518], [0.075, 6.186, -8.472], [-4.147, 6.012, -8.263], [-4.07, 11.96, -7.195], [-7.938, 11.97, -7.182], [0.032, 4.012, -7.182], [3.936, 4.018, -7.112], [-4.006, 8.064, -6.973], [-0.02, 8.037, -6.911], [-6.006, 12.02, -5.677], [-10.02, 12.048, -5.749], [-2.026, 8.019, -5.568], [-6.088, 8.043, -5.676], [1.974, 4.021, -5.667], [-1.942, 4.022, -5.658], [-6.022, 10.037, -4.256], [-10.037, 10.037, -4.256], [-2.007, 6.022, -4.256], [-6.022, 6.022, -4.256], [2.007, 2.007, -4.256], [-2.007, 2.007, -4.256], [-4.015, 10.037, -2.844], [-8.029, 10.037, -2.844], [0.0, 6.022, -2.844], [-4.015, 6.022, -2.844], [-8.029, 14.051, -2.844], [0.0, 2.007, -2.844], [-8.029, 8.029, -1.422], [-8.029, 12.044, -1.422], [-4.015, 4.015, -1.422], [-4.015, 8.029, -1.422], [0.0, 0.0, -1.422], [0.0, 4.015, -1.422], [-6.022, 12.044, 0.0], [-10.037, 12.044, 0.0], [-2.007, 8.029, 0.0], [-6.022, 8.029, 0.0], [2.007, 4.015, 0.0], [-2.007, 4.015, 0.0], [-6.022, 10.037, 1.411], [-10.037, 10.037, 1.411], [-2.007, 6.022, 1.411], [-6.022, 6.022, 1.411], [2.007, 2.007, 1.411], [-2.007, 2.007, 1.411], [-4.015, 10.037, 2.822], [-8.029, 10.037, 2.822], [0.0, 6.022, 2.822], [-4.015, 6.022, 2.822], [-8.029, 14.051, 2.822], [0.0, 2.007, 2.822], [-8.029, 8.029, 4.245], [-8.029, 12.044, 4.245], [-4.015, 4.015, 4.245], [-4.015, 8.029, 4.245], [0.0, 0.0, 4.245], [0.0, 4.015, 4.245], [-6.027, 12.014, 5.651], [-10.04, 12.067, 5.651], [-2.008, 7.996, 5.694], [-6.019, 8.062, 5.633], [1.989, 4.046, 5.701], [-1.995, 3.994, 5.66], [-10.009, 10.028, 6.986], [-5.986, 6.068, 7.009], [1.928, 2.014, 7.084], [-6.043, 10.024, 7.094], [-1.982, 5.949, 7.119], [1.981, 6.064, 7.151], [-8.014, 14.084, 8.331], [-3.978, 10.104, 8.424], [-4.031, 5.964, 8.462], [-8.084, 9.921, 8.514], [-0.042, 1.994, 8.623], [0.001, 6.088, 8.61], [-3.362, 8.039, 9.589], [-8.119, 12.095, 9.727], [-8.17, 15.932, 9.947], [0.335, 4.042, 10.008], [-0.582, 8.119, 10.071], [-4.159, 11.896, 10.159], [-9.965, 12.658, 11.334], [-2.274, 5.545, 11.556], [-7.092, 10.281, 11.629], [-4.775, 7.967, 11.649], [0.107, 5.596, 11.857], [2.144, 3.276, 11.697], [-2.285, 7.95, 11.744], [-6.87, 13.122, 11.829], [-4.758, 10.355, 11.912], [-1.541, 1.91, 12.303], [-7.407, 15.309, 12.292], [-8.67, 8.766, 12.36], [-3.892, 4.037, 12.41], [-6.36, 6.41, 12.439], [-8.889, 11.208, 12.935], [0.768, 1.65, 13.023], [-3.918, 6.399, 13.101], [-1.492, 4.041, 13.137], [-6.334, 8.802, 13.196], [-8.797, 13.618, 13.412], [0.899, 4.034, 13.627], [-6.421, 11.347, 13.59], [-1.498, 6.455, 13.647], [-3.866, 8.833, 13.653], [-1.5, 8.839, 14.186], [0.858, 6.473, 14.268], [-3.948, 11.225, 14.214], [3.243, 4.063, 14.244], [-6.378, 13.751, 14.287], [-10.375, 12.124, 14.723], [-7.981, 9.7, 14.746], [-3.098, 4.858, 14.793], [-5.508, 7.235, 14.801], [-0.696, 2.46, 14.82], [-0.71, 4.86, 15.405], [-3.11, 7.238, 15.391], [-5.542, 9.681, 15.369], [-7.987, 12.125, 15.334], [1.695, 2.456, 15.351], [1.669, 4.85, 15.976], [-0.724, 7.249, 15.971], [-3.12, 9.65, 15.932], [-5.563, 12.078, 15.902], [-7.994, 14.516, 15.928], [-2.336, 3.238, 16.538], [-4.735, 5.626, 16.521], [-7.161, 8.062, 16.478], [-9.579, 10.491, 16.494], [0.06, 0.839, 16.513], [-2.338, 5.642, 17.142], [-4.742, 8.041, 17.096], [-7.163, 10.478, 17.077], [-9.585, 12.887, 17.103], [0.069, 3.239, 17.13], [0.071, 5.652, 17.715], [-2.328, 8.056, 17.695], [-4.74, 10.465, 17.65], [-7.168, 12.895, 17.648], [2.464, 3.252, 17.698], [-3.95, 4.026, 18.272], [-6.353, 6.442, 18.235], [-8.774, 8.861, 18.211], [-11.195, 11.276, 18.247], [-1.553, 1.631, 18.275], [-1.544, 4.036, 18.882], [-3.948, 6.442, 18.86], [-6.354, 8.859, 18.817], [-8.777, 11.275, 18.826], [0.851, 1.633, 18.863], [-1.558, 6.427, 19.447], [-3.959, 8.84, 19.403], [-6.374, 11.256, 19.372], [-8.795, 13.666, 19.406], [0.842, 4.029, 19.451], [-1.546, 8.844, 19.998], [-3.957, 11.26, 19.944], [-6.37, 13.672, 19.95], [3.248, 4.034, 19.999], [0.853, 6.439, 20.026], [-3.149, 4.834, 20.618], [-5.556, 7.246, 20.573], [-7.966, 9.658, 20.535], [-10.39, 12.067, 20.576], [-0.757, 2.434, 20.615], [-3.166, 7.233, 21.166], [-5.57, 9.649, 21.119], [-7.981, 12.048, 21.118], [1.636, 2.416, 21.174], [-0.766, 4.827, 21.215], [-0.759, 7.223, 21.752], [-3.166, 9.658, 21.69], [-5.573, 12.051, 21.663], [-7.983, 14.457, 21.7], [1.632, 4.829, 21.761]]}}], "notes_on_the_results": {"notes": ["in cells 1 and 3 the two interfaces together are rich in the semiconductor's anions, as the search could choose among a face's endings and add atoms; a real contact with fewer to draw on could have another barrier", "the search could add or remove atoms at the chemical potentials given, as if from a reservoir, and the interface energy includes what that gained; had the two crystals been their only source, with pure elements left over or the alloy's proportions shifted, the same cells would give 1.09 J/m², or less if those elements reacted in turn", "along (001) this ordered alloy is a stack of pure planes, and the search tried only three of each face's four endings, so which parent compound's layer meets the contact, and a surplus of up to a plane, may come from that limit or from only a slight preference"]}, "run_times": ["structure search with the learned potential PET-MAD, 8 runs (137 to 237 atoms): 698 to 1,401 s each on 16 vCPUs (AMD EPYC, Intel Xeon).", "r²SCAN relaxation in our DFT code, 2 runs (220 to 237 atoms): 239 to 540 s each on 60 vCPUs (AMD EPYC, Intel Xeon).", "r²SCAN single point in our DFT code (237 atoms): 669 s on 60 vCPUs (AMD EPYC).", "r²SCAN relaxation in our DFT code (137 atoms): 136 s on 16 vCPUs (AMD EPYC).", "r²SCAN single point in our DFT code (137 atoms): 226 s on 16 vCPUs (AMD EPYC).", "r²SCAN single point in our DFT code (220 atoms): 865 s on 60 vCPUs (Intel Xeon)."]}